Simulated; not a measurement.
{"formula": "BaCO3", "space_group": "Pnma", "property": "relaxed structure and ground state", "method": {"name": "r²SCAN0", "program": "dft", "in_general": "The crystal is relaxed with density functional theory in a plane-wave PAW code, using r²SCAN0, a hybrid of r²SCAN with a quarter of exact exchange, with spin. DFT starts from a learned potential's guess (PET-MAD or PET-OMat) where that lies near the starting structure, and from the starting structure too where the guess goes far. A few collinear magnetic orders are tried wherever a moment survives, and the relaxation keeps the starting symmetry unless such an order lowers it. All this is at 0 K, for perfectly ordered crystals, without zero-point energy, spin–orbit coupling, a Hubbard U or long-range dispersion forces. Here r²SCAN relaxes each crystal first and searches its magnetic orders. r²SCAN0 then relaxes it again on a coarser k-mesh, and its energy is corrected to the usual mesh by the change that r²SCAN shows between the two. In HSE06, where we tested it, that leaves an error of about 2 meV per atom in an insulator, and up to 20 in a metal. Where both functionals give a crystal no moments and a gap of over 0.15 eV, and r²SCAN shows that the coarser mesh displaces its structure, that is corrected in the same way."}, "structure": {"cell": {"a": 6.398, "b": 5.306, "c": 8.905}, "sites": [["Ba", "4c", 0.2458, 0.25, 0.084], ["C", "4c", 0.0812, 0.25, 0.7444], ["O", "4c", 0.0876, 0.25, 0.601], ["O", "8d", 0.0815, 0.0414, 0.8162]], "relaxed_in": "r²SCAN0", "starting_structure": "a measured one from the Crystallography Open Database", "before_relaxation": {"space_group": "Pnma", "cell": {"a": 6.434, "b": 5.315, "c": 8.904}, "sites": [["Ba", "4c", 0.2456, 0.25, 0.0836], ["C", "4c", 0.0783, 0.25, 0.7444], ["O", "4c", 0.0894, 0.25, 0.5989], ["O", "8d", 0.082, 0.0399, 0.8168]]}}, "values": {"volume_Å3_per_atom": 15.12, "density_g_per_cm3": 4.34, "formation_energy_eV_per_atom": -2.489, "band_gap_eV": 7.38, "least_direct_gap_eV": 7.38, "magnetic_order": "none"}, "measured": ["Measured at an unlisted temperature: a = 6.434 Å, b = 5.315 Å and c = 8.904 Å (Antao and Hassan, The Canadian Mineralogist, 2009; COD 9013804). The relaxed volume is 0.7% smaller. In the measured cell, the relaxed fractional coordinates put every atom within 0.03 Å of its measured place."], "notes_on_the_results": {"notes": ["Relaxed BaCO₃: space group Pnma, 20 atoms in the primitive cell, 15.12 Å³ per atom, 4.34 g/cm³", "Neighbours: Ba has 9 O at 2.74 to 2.86 Å. C has 3 O at 1.28 Å. O1 has 1 C at 1.28 Å and 3 Ba (1 at 2.74 and 2 at 2.86 Å). O2 has 1 C at 1.28 Å and 3 Ba (1 at 2.75, 1 at 2.81 and 1 at 2.83 Å). The shortest Ba–C distance is 3.20 Å.", "Formation energy: −2.489 eV per atom, from bcc Ba (space group Im-3m), graphite (space group P6_3/mmc) and O₂ molecules.", "Magnetism: no moments.", "r²SCAN had relaxed the crystal to 15.26 Å³ per atom.", "Band gap (r²SCAN0): 7.38 eV, direct, at Γ. On this structure r²SCAN's gap is 5.01 eV, and direct."]}, "run_times": {"this_calculation": ["r²SCAN single point, 4 runs (20 atoms): from 7 s (12 k-points) to 17 s (120 k-points) on 4 vCPUs (AMD EPYC), summing to 55 s.", "r²SCAN relaxation (20 atoms, 36 k-points, 6 steps): 8 s on 16 vCPUs (AMD EPYC).", "r²SCAN0 relaxation (20 atoms, 12 k-points, 7 steps): 25 s on 16 vCPUs (AMD EPYC).", "r²SCAN single point with band energies (20 atoms, 36 k-points, bands at 72 k-points): 9 s on 16 vCPUs (Intel Xeon).", "r²SCAN single point with band energies (20 atoms, 36 k-points, bands at 4 k-points): 9 s on 4 vCPUs (AMD EPYC).", "r²SCAN0 single point (20 atoms, 24 k-points): 29 s on 16 vCPUs (Intel Xeon).", "Together these used 23 vCPU-minutes."]}}